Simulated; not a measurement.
{"formula": "Cu2ZrTe3", "space_group": "C2/m", "property": "point defect", "of": {"defect": "Te vacancy", "site": ["Te", "4i", 0.4154, 0, 0.6372]}, "method": {"name": "r²SCAN+rVV10 supercell at one k-point, searched from several starting structures in PBEsol, corrected for its size, and set against HSE06's band edges", "program": "VASP 6.6.1, with our DFT code for the band edges and the permittivity, and pydefect 0.10.1 for the correction", "known_error": "Seven anion vacancies' levels were 0.6 eV from measured ones on average; formation energies were 0.5 eV off for Schottky and Frenkel pairs, nearly all in halides, and a like calculation of neutral oxygen vacancies was 0.8 eV off; those tests had no host whose gap r²SCAN closes."}, "notes": ["The remaining notes are on the crystal's structure and ground state.", "r²SCAN+rVV10 puts Cu's and Ag's filled d levels too high, so such a compound's gap is typically 0.6 to 1.1 eV too narrow, and can close."], "caution": "Some of these results are doubtful; see the notes after them.", "values": {"host_band_gap_eV": 0.3, "stable_charges": [2, 1, 0], "further_charges_may_be_stable": true, "transition_levels": [{"charges": "+2/+1", "above_valence_band_eV": 0.15, "below_conduction_band_eV": 0.15}, {"charges": "+1/0", "above_valence_band_eV": null, "below_conduction_band_eV": null}], "formation_energy_with_fermi_level_at_valence_band_top_eV": {"+2": 2.58, "+1": 2.73, "0": null}, "formation_energy_with_fermi_level_in_mid_gap_eV": 2.88, "growth_for_these_energies": {"favours_the_defect": "most", "chemical_potentials_from_elements_at_0_K_eV": {"Te": -0.4}, "in_equilibrium_with": ["elemental Cu", "solid ZrTe₂ from the Materials Project"]}, "opposite_growth": {"chemical_potentials_from_elements_at_0_K_eV": {"Te": -0.04}, "in_equilibrium_with": ["solid Cu₅Te₄ from our own calculations", "solid ZrTe₅ from the Materials Project"], "adds_to_formation_energy_eV": 0.36}, "unpaired_electrons": {"+2": 0, "+1": 1}}, "structure": {"cell": {"a": 20.375, "b": 4.062, "c": 7.289, "beta": 98.83}, "sites": [["Cu", "4i", 0.0487, 0, 0.1482], ["Cu", "4i", 0.2857, 0, 0.576], ["Zr", "4i", 0.3539, 0, 0.9493], ["Te", "4i", 0.079, 0, 0.8171], ["Te", "4i", 0.2499, 0, 0.2204], ["Te", "4i", 0.4154, 0, 0.6372]], "relaxed_in": "r²SCAN+rVV10", "starting_structure": "a calculated one from the Materials Project"}, "ground_state": {"method": "r²SCAN+rVV10", "program": "our DFT code", "energy_above_hull_meV_per_atom": 0, "magnetic_order": "none"}, "notes_on_the_results": {"notes": ["Charges from +2 to −4 were calculated, in a supercell of 48 atoms whose images lie 10.9 Å apart. There, at one mean-value k-point, away from Γ, VASP relaxed 19 defect structures with PBEsol, and then, with r²SCAN+rVV10, the best at each charge that the defect held. A relaxation stops, often at its first step in the second functional, once it is predicted to gain under 4 meV more in the first or 8 meV in the second, and that gain is counted. One that runs out of steps may have up to 50 meV left. The size correction (after Kumagai and Oba) uses a static permittivity of 11 to 21 by axis, from our DFT code's perturbation theory with r²SCAN. That functional gives this crystal next to no gap, so the permittivity is a rough one, from a coarse k-mesh that avoids the points of high symmetry, and with the response to a field in HSE06. Of three sites it is on the one that is lowest at a charge of +2, by 0.62 and 0.98 eV in PBEsol. Its other charges were started only there, and on another site its levels may differ.", "Aligned by the mean electrostatic potential, HSE06's valence-band top lies 0.29 eV below r²SCAN+rVV10's, and its conduction-band bottom 0.02 eV above r²SCAN+rVV10's, whose bands overlap by 0.01 eV with the supercell's settings. Since its bands meet or nearly do, r²SCAN+rVV10's edges needn't be the same states as HSE06's, so whatever rests on them is rough. Spin–orbit coupling is left out, and may narrow that gap by up to a few tenths of an eV. Unless it is said below, a deep level stays put while those edges move, so its depth changes by that edge's shift.", "The level (+1/0) isn't given: a further electron may well be held like the one before it, but this method can't show how deeply. It isn't known whether the defect can turn negative.", "At a charge of +2, its 3 nearest Cu (at first 2.60 Å away) move about 0.55 Å outwards, and its nearest Zr (at first 2.76 Å away) moves about 0.45 Å outwards. At a charge of +1, with one unpaired electron and 77% of the atoms' spin on one Zr, its 3 nearest Cu (at first 2.60 Å away) move about 0.5 Å outwards, and its nearest Zr (at first 2.76 Å away) moves about 0.2 Å outwards.", "At a charge of 0 it or the atoms near it can rearrange, but the best such structure that was found misses being stable by 0.12 eV where it comes nearest: one Cu atom nearby moves 1.2 Å towards the site, and then has 2 Cu at 2.53 to 2.78 Å, 2 Zr at 2.68 to 3.19 Å and 2 Te at 2.74 to 2.77 Å, while 2 other Cu atoms move 0.7 to 1.1 Å towards the site.", "That near the valence-band top, and at so high a charge, (+2/+1) may not lie in the gap at all, given the error of the correction for the cell's size.", "These further numbers aren't settled. By r²SCAN+rVV10's own states, at +2, +1, 0, −1 and −2, (+1/0) lies 0.06 eV inside the conduction band.", "These numbers aren't settled, and are only for information. With the Fermi level at the valence-band top, the formation energy came out at 2.96 eV or less at a charge of 0. A bound isn't a run's energy, but that of the next charge with a weakly bound carrier added.", "With the Fermi level at the valence-band top, the formation energy is 3.61 eV at a charge of −1. By these runs that charge is never stable, and in a larger cell the defect may not keep it.", "The level (+2/+1) lies inside r²SCAN's own valence band, and would leave the gap if it moved with that edge to HSE06's. Only the nearest neighbours are listed, so longer bonds may be left out."]}, "run_times": {"this_property": ["Our DFT code, r²SCAN single point (12 atoms, 36 k-points): 10 s on 4 vCPUs (AMD EPYC).", "Our DFT code, r²SCAN single point (12 atoms, 360 k-points): 16 s on 16 vCPUs (AMD EPYC).", "Our DFT code, r²SCAN single point with band energies, 3 runs (12 atoms, 160 k-points): from 10 s (bands at 21 k-points) to 22 s (bands at 233 k-points) on 16 vCPUs (AMD EPYC), summing to 43 s.", "Our DFT code, r²SCAN single point with band energies (12 atoms, 80 k-points, bands at 4 k-points): 20 s on 4 vCPUs (AMD EPYC).", "Our DFT code, HSE06 single point with band energies, 4 runs (12 atoms, 64 k-points): from 6.2 min (bands at 3 k-points) to 8.2 min (bands at 11 k-points) on 16 vCPUs (AMD EPYC), summing to 30 min.", "Our DFT code, HSE06 single point (12 atoms, 64 k-points): 3.6 min on 16 vCPUs (AMD EPYC).", "Our DFT code, r²SCAN DFPT permittivity and Born charges with their ground state, stopped by an error (12 atoms, 36 k-points): 4.5 min on 16 vCPUs (AMD EPYC).", "Our DFT code, HSE06 DFPT permittivity and Born charges with their ground state (12 atoms, 36 k-points): 46 min on 32 vCPUs (AMD EPYC).", "Our DFT code, r²SCAN DFPT Γ-point phonons with their ground state (12 atoms, 36 k-points): 19 min on 16 vCPUs (AMD EPYC).", "pydefect, finite-size charge corrections, 21 runs: 2 to 3 s each on 4 vCPUs (AMD EPYC), summing to 46 s.", "Its runs, timed or not, include those on the perfect crystal, and any on an element, but not those behind its hull of competing phases."]}}